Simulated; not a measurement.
{"formula": "In2Te3", "space_group": "R-3m", "property": "optical response and colour of a metal", "method": {"name": "r²SCAN+rVV10", "program": "dft", "known_error": "In our tests on 21 metals, its reflectance near 633 nm missed the measured one by 4 percentage points in the median, but by 19 to 28 in copper, TiN and AuAl₂, and in an earlier test by 38 in VN."}, "notes": ["The spectrum is that of independent particles, without local fields or spin–orbit coupling. The free electrons' damping isn't calculated, but taken as 0.1 eV. The transitions between bands are smeared by 0.1 eV, and their lifetimes, which would smooth peaks and dips, are left out.", "A reflectance is a flat surface's at normal incidence, and the colour is that of its mirror reflection in daylight. They and ε are means over polarisations. The film is free-standing and has that mean ε, and the sunlight is AM1.5G. The sphere is far smaller than the wavelength, and a value for a range is a mean over photon energy. The dip is the lowest clear local minimum from 390 to 750 nm, and its place is only rough.", "Local fields would change ε most for light polarised perpendicular to its layers.", "The lowest plasmon is taken as the first energy at which ε₁ rises through zero with an ε₂ under 2, or under 5 if that zero is sharp. The strongest peak of energy loss can lie far higher. Over 8 eV ε₁ often grazes zero, so the plasmon can be many eV wide, and another zero could have counted. Its energy hasn't been tested against measurement.", "The remaining notes are on the crystal's structure and ground state.", "A real form can lie above another if it is made at high pressure or temperature. DFT can also misrank two forms, as r²SCAN puts rutile above anatase, and hcp Co above bcc."], "caution": "The crystal's structure or ground state is in some doubt; see the notes after the results.", "structure": {"cell": {"a": 4.265, "c": 29.46}, "sites": [["In", "6c", 0, 0, 0.3998], ["Te", "3a", 0, 0, 0], ["Te", "6c", 0, 0, 0.2163]], "relaxed_in": "r²SCAN+rVV10", "starting_structure": "a calculated one from the Materials Project"}, "values": {"unscreened_plasma_energy_of_free_electrons_eV": 2.39, "least_unscreened_plasma_energy_over_polarisations_eV": 2.07, "polarisation_of_plasmon_and_onset": "along c", "lowest_plasmon_eV": 14.83, "interband_onset_eV": null, "reflectance_percent": {"450 nm": 51, "550 nm": 44, "633 nm": 41, "650 nm": 42}, "permittivity_at_633_nm": {"ε1": 9.3, "ε2": 12}, "dip_in_reflectance": {"wavelength_nm": 600, "reflectance_percent": 40}, "interband_ε2": {"0.5 eV": 6.4, "0.75 eV": 9.8, "1 eV": 17, "1.25 eV": 11, "1.5 eV": 11, "2 eV": 12, "3 eV": 13, "5 eV": 9.6}, "colour_CIELAB": {"L*": 72, "a*": -2, "b*": -7, "C*": 7}, "sunlight_absorbed_by_an_opaque_piece_percent": 57, "daylight_through_a_10_nm_film_percent": 29, "width_of_hyperbolic_range_eV": 0.0, "absorption_of_a_small_sphere_in_water_um2_per_um3": {"400 to 700 nm": 12, "700 to 1350 nm": 4.4}, "mean_interband_ε2_from_800_to_2500_nm": 11}, "ground_state": {"method": "r²SCAN+rVV10", "program": "dft", "energy_above_hull_meV_per_atom": 43, "magnetic_order": "none"}, "notes_on_the_results": {"notes": ["The free electrons' plasma energy is 2.39 eV (2.1 across c and 2.9 along c). The plasmon is given for light polarised along c, where the crystal conducts best. That polarisation's ε₁ first rises through zero at 0.56 eV, but with an ε₂ of 17 that is too damped to count as a plasmon. The lowest zero that is sharp, or has little loss, is the plasmon at 14.83 eV.", "Up to 8 eV, the mean ε₂ of the transitions between bands has local peaks of 17 at 1.0 eV, 15 at 1.8 eV, 20 at 2.6 eV and 13 at 4.2 eV. For light polarised along c, the ε₂ of the transitions between bands is already over 1 at 0.3 eV, the lowest energy that is looked at, so no onset is given. A clear window, in which it stays under 1 just above the plasmon, is looked for only where the plasmon lies under 5 eV.", "At 633 nm, depending on the polarisation, it reflects 39% across c and 46% along c, a contrast of 7 points.", "Between 0.5 and 5 eV, a small sphere of it in water absorbs with its most prominent peak at 3.48 eV, where its cross-section for each volume is 29 μm² per μm³ and ε is 0.91 + 7.6i for the polarisation that absorbs most. By 5 eV that cross-section has risen further, to 56. The sphere's plasmon needs ε₁ near −3.5 and a small ε₂.", "From 4.12 eV to 4.65 eV, ε₁ is negative for one polarisation and positive for another, and that is the widest of several such stretches. But to count as hyperbolic it has to be larger in size than ε₂ in both, and no such range is 0.05 eV wide. Within that stretch it comes nearest at 4.55 eV, where ε is −2.5 + 11i across c and 3.4 + 15i along c.", "The remaining notes are on the crystal's structure and ground state.", "Another structure of this formula, one from OQMD in space group Cc, lies 43 meV per atom below the crystal."]}, "run_times": {"this_property": ["r²SCAN+rVV10 single point with independent-particle optics (5 atoms, 400 k-points, 43 empty bands): 15 min on 4 vCPUs (AMD EPYC)."]}}